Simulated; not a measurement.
{"formula": "Ga4Sb3As", "space_group": "I-42m", "property": "point defect", "of": {"defect": "Mn on Ga's site"}, "method": {"name": "HSE06 supercell at one k-point, with the atoms held where r²SCAN+rVV10 left them after a search in PBEsol, and corrected for its size", "program": "VASP 6.6.1, with our DFT code for the band gap and the permittivities, our DFT code for the step to the valence-band top, and pydefect 0.10.1 for the correction", "known_error": "Twelve levels of V to Ni in five semiconductors, none an oxide or halide, lay 0.2 eV too near the valence band on average and up to 0.75. Any check of this hybrid's levels against measurement, here or in the notes, used r²SCAN's step from the supercell's highest filled level to the valence-band top. None was repeated with the hybrid's own step, which is used here. That step is calculated in our DFT code, and is taken to be the same in VASP."}, "notes": ["Charges from +4 to −4 were calculated, in a supercell of 48 atoms whose images lie 11.2 Å apart. There, at one mean-value k-point, away from Γ, VASP relaxed 44 defect structures with PBEsol, and then, with r²SCAN+rVV10, the best at each charge that the defect held. A relaxation stops, often at its first step in the second functional, once it is predicted to gain under 4 meV more in the first or 8 meV in the second, and that gain is counted. One that runs out of steps may have up to 50 meV left. The size correction (after Kumagai and Oba) uses a static permittivity of 14.6, from our DFT code's perturbation theory with r²SCAN. That functional gives this crystal a direct gap of only 0.52 eV, so the permittivity is a rough one, from a coarse k-mesh that avoids the points of high symmetry.", "Where Mn has a partly filled d or f shell, its levels are less sure, since its structures and spins are r²SCAN's, and a hybrid too can misplace such a shell.", "Only the nearest neighbours are listed, so longer bonds may be left out.", "The remaining notes are on the crystal's structure and ground state.", "Without spin–orbit coupling, a narrow gap in r²SCAN+rVV10 of a compound of Sb, Te, Hg or Tl can be too wide as well as too narrow.", "With spin–orbit coupling a gap in r²SCAN+rVV10 is usually too narrow, so it needn't be nearer the real one than the gap without."], "caution": "Some of these results are doubtful; see the notes after them.", "structure": {"cell": {"a": 5.991, "c": 11.97}, "sites": [["Ga", "8i", 0.2371, 0.2371, 0.3794], ["Sb", "2a", 0, 0, 0], ["Sb", "4d", 0, 0.5, 0.25], ["As", "2b", 0, 0, 0.5]], "relaxed_in": "r²SCAN+rVV10", "starting_structure": "a calculated one from the Open Quantum Materials Database"}, "values": {"host_band_gap_eV": 0.87, "stable_charges": [0, -1], "transition_levels": [{"charges": "0/-1", "above_valence_band_eV": null, "below_conduction_band_eV": null}]}, "ground_state": {"method": "r²SCAN+rVV10", "program": "our DFT code", "energy_above_hull_meV_per_atom": 15, "magnetic_order": "none"}, "notes_on_the_results": {"notes": ["VASP then ran HSE06 on three of the defect's structures and on the perfect cell, with the atoms held. Those are the states that were stable in r²SCAN or might become so, and the hybrid hasn't tested any other charge. The valence-band top is the perfect cell's highest level, moved by HSE06's own step from its k-point to the true top, and the gap of 0.9 eV is HSE06's by our DFT code. These values leave out spin–orbit coupling, which narrows the ground state's gap by 0.19 eV. The step from the perfect cell's highest filled level to the valence-band top is 0.24 eV, by two HSE06 runs in our DFT code on r²SCAN+rVV10's structures: the perfect supercell at its one k-point, and the crystal's own cell on a k-mesh. Having only one k-point shifts that level, usually downwards through the exact exchange, and counting the step from it cancels that error.", "A carrier is widely spread in the hybrid. In so small a cell its exchange with itself and the size correction then make its level too deep, so that isn't settled. In our tests such acceptors came out 0.15 to 0.35 eV deeper than measured.", "As the Fermi level rises through the gap, the defect's charge goes from 0 to −1. (0/−1) isn't settled, and came out 0.22 eV above the valence-band top and 0.65 eV below the conduction-band bottom. No positive state was found to be stable in the gap (though the crossing (+1/0) lies only 0.29 eV inside the valence band).", "Counting from the valence-band top, the study from r²SCAN+rVV10's energies, in the same gap, has (0/−1) at 0.20 eV.", "At a charge of 0, with four unpaired electrons and 88% of the atoms' spin on one Mn, it has 1 As at 2.45 Å and 3 Sb at 2.67 Å, where Ga had 1 As at 2.47 Å and 3 Sb at 2.63 to 2.65 Å. At a charge of −1, with five unpaired electrons and 95% of the atoms' spin on one Mn, it has 1 As at 2.47 Å and 3 Sb at 2.66 to 2.69 Å, where Ga had 1 As at 2.47 Å and 3 Sb at 2.63 to 2.65 Å.", "At a charge of 0 a carrier has a wide orbital, which in so small a cell gains up to 0.10 eV too much by exchange with itself, so it may be bound that much less."]}, "run_times": {"this_property": ["Our DFT code, r²SCAN single point, 2 runs (8 atoms): 8 s (75 k-points) and 8 s (200 k-points) on 4 vCPUs (Intel Xeon 6975P-C).", "Our DFT code, r²SCAN single point with band energies, 3 runs (8 atoms): from 7 s (147 k-points, bands at 3 k-points) to 19 s (147 k-points, bands at 70 k-points) on 4 vCPUs, summing to 34 s.", "Our DFT code, HSE06 single point with band energies (8 atoms, 75 k-points, bands at 1 k-point): 43 s on 16 vCPUs (AMD EPYC).", "Our DFT code, r²SCAN DFPT permittivity and Born charges with their ground state (8 atoms, 75 k-points): 12 min on 4 vCPUs (AMD EPYC).", "Our DFT code, r²SCAN DFPT Γ-point phonons with their ground state (8 atoms, 75 k-points): 5.8 min on 16 vCPUs (AMD EPYC).", "pydefect, finite-size charge corrections, 47 runs: 2 to 3 s each on 4 vCPUs, summing to 95 s.", "Our DFT code, HSE06 single point of the perfect supercell for the step to the valence-band top (48 atoms, 1 k-point): 10 s on 16 vCPUs (Intel Xeon).", "Our DFT code, HSE06 single point with band edges for the step to the valence-band top (8 atoms, 125 k-points): 8 s on 16 vCPUs (Intel Xeon).", "Its runs, timed or not, include those on the perfect crystal, and the semilocal search for the defect's structures."]}}